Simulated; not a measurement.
{"film": "amorphous La₂O₃", "gas": "NH₃", "bond": "La–O", "reaction": "La–O + NH₃ → La–NH₂ + H–O", "method": "Plane-wave PAW DFT in VASP 6.6.1, at Γ, in fixed periodic cells with one molecule and no spin. The learned potential PET-MAD, with D3(BJ), proposed paths from each bond's roomiest sides, chose the bonds that DFT repeats, and chose the optimiser's steps. r²SCAN+rVV10 converged every minimum and saddle on its own forces at 400 eV, and relaxed down both sides of each saddle. Vibrations, and the energies that an outcome or a doubt quotes, are also at those settings. The other energies are single points at those structures, at 600 eV and with harder PAW datasets for most non-metals, in r²SCAN+rVV10, r²SCAN, rev-vdW-DF2 and PBE0-D3(BJ), of which the last three may prefer other structures. The top and the products were also tried as a triplet and with opposed spins, in r²SCAN+rVV10.", "cells": "The film is modelled by 6 periodic cells, with no surface, which were chosen from 9 for a low energy and a wide gap. First the learned potential PET-MAD-S 1.6 quenched them from the melt at a median of about 400 K/ps, with springs to keep hot anions from pairing. r²SCAN, in an earlier build of our DFT code, then aged each by keeping whichever of over 100 local disturbances lowered it, and r²SCAN+rVV10 relaxed it to zero stress. This record uses 3 of them, with their atoms relaxed again in VASP.", "atoms_in_a_cell": {"La": 42, "O": 63}, "check_against_measurements": "These reactions missed our check against the literature, which is thin, and covers only H₂O and H₂ at Si–O, Ge–O, Si–Si and Si–N. With zero-point energies, r²SCAN+rVV10's lowest energies of reaction were 0.5 to 1.6 eV under four measured enthalpies, in silica, a sodium silicate and amorphous silicon, with one sign right. That mean error of 1.1 eV, or 530% of their size, misses both our first mark of 35% and the looser 0.3 eV that replaced it. Looking afterwards, we found each measured value between our lowest and typical ones, so these quickly made cells' most strained bonds are probably weaker than those that such measurements see. Only two of three measured orders were right, as H₂ came out harder to free from silicon than from its nitride. Two barriers met their mark of 25% on average, which says little: H₂'s release from silicon was 36% too high, and SiO₂'s typical barrier for H₂O matched a value that a model only extrapolates from the growth of cracks.", "known_errors": "In 14 such reactions of small molecules, all four functionals put the top too low against CCSD(T), by 0.16 to 0.23 eV on average (12 to 18%). So their agreement doesn't bound the error, and a rate may be 10³ to 10⁴ times too high at 25 °C, though tunnelling would raise the true one. Their energies of reaction were 0.03 to 0.05 eV off (4 to 8%). At 26 bonds in films, none of them a sulphide or selenide, our second DFT code agreed in r²SCAN+rVV10 to about 0.01 eV (1 to 2%). So did a 2×2×2 mesh, but for In₂O₃ and silicon's Si–Si, where it was 0.05 to 0.08 eV higher (3 to 13%). The search can miss the molecule's lowest pose near a bond, which leaves a barrier too low. The rest is by the learned potential. In a cell twice as wide, tops moved by 0.05 eV on average (3%) and products by 0.08 eV (13%), mostly down. The choice of random bonds leaves a typical value unsure by about 0.2 eV (11% of a top, and 27% of an energy of reaction), and a lowest value depends on these cells' few most strained bonds. The search is less sure in a film with a metal. In three of six such cases, twice the effort found a top or products 0.3 to 0.4 eV lower (about half the lowest values' mean size). It moved medians by up to 0.4 eV (45% of their mean size) for H₂O, and by up to 1.9 eV (160%) for HBr in Al₂O₃, so a large molecule's typical values in a dense film mean little.", "definitions": "The molecule H–Y splits across one of the film's bonds M–X, to give M–Y and X–H. Here M is La, X is O, and Y is the molecule's N. At a metal, Y usually ends among several cations, of which M is only one and needn't be the nearest, so a film's different bonds can give much the same products. Energies over the free gas include the strain of making room in a cell of fixed volume, which a surface would spare, and which can outweigh the bonds' own energies in a dense film or for a large molecule. The molecule reacts alone, inside the film. A second molecule, a surface, a charge or a radical can lower the barrier greatly. Other reactions, as where H goes to an atom that isn't bonded to M, weren't searched, and may be easier or end lower. These products too may lie lower once they have moved further apart. The top is the path's highest saddle, and the barrier counts from the lowest minimum found before it, which is usually the intact molecule near the bond or bound to M. Its way through the film to that minimum isn't included, and may be the slower step. The potential also proposed other forms of the molecule and of the products near the path's two ends, and the ways between those and the path weren't followed. The energy of reaction is that of the products' lowest form found. Where the film relaxed lower once the gas was taken away, energies count from that. Rates are for one bond, by harmonic transition-state theory, with no tunnelling or back reaction. Only the molecule, M, X and X's own H vibrate, none more softly than 60 cm⁻¹. A prefactor goes with the barrier as given, and so holds the zero-point term. The rate at 1 bar is the rate once there times the chance that a molecule is there, in equilibrium with an ideal gas, and free energies have each gas at 1 bar. The film needn't last at these temperatures.", "search": "The cells have 752 such bonds. The potential searched 24 at random, and 24 more whose tops or products were their cell's lowest in a quicker look at the rest. At the random ones it found a saddle at 20 and products that didn't last at 4. Those counts aren't DFT's.", "summary_eV": {"the lowest top over the free gas": {"note": "Of the 5 bonds studied, the molecule falls apart from a start with the bond already open at 1. The lowest start from which it falls apart lies about 0.4 eV under the free gas, in r²SCAN+rVV10."}, "the barrier at the bond with the lowest top": {"note": "Of the 5 bonds studied, the molecule falls apart from a start with the bond already open at 1."}, "the lowest energy of reaction": {"r²SCAN+rVV10": -0.95, "r²SCAN": -0.63, "rev-vdW-DF2": -0.74, "PBE0-D3(BJ)": -1.09}, "a typical top over the free gas": {"r²SCAN+rVV10": 0.97, "r²SCAN": 1.29, "rev-vdW-DF2": 1.13, "PBE0-D3(BJ)": 0.94, "note": "It's over 3 bonds. M and X stay bonded at 3 of them. A doubt at one of them: The path's own end is only 0.06 eV under its top, so the way on to the products' lowest form may pass higher. A doubt at one of them: With the gas taken from the path's start, the film relaxes to a form 0.18 eV over its first, so energies over the bare film may be too high by as much, and the barrier off by as much. A doubt at one of them: The path's own end is only 0.10 eV under its top, so the way on to the products' lowest form may pass higher."}, "a typical barrier": {"note": "None is given at a metal, where it would mostly measure dragging a bound molecule from another cation to a crowded bond."}, "a typical energy of reaction": {"r²SCAN+rVV10": 0.2, "r²SCAN": 0.53, "rev-vdW-DF2": 0.41, "PBE0-D3(BJ)": 0.2, "note": "It's over 3 bonds. M and X stay bonded at 3 of them. A doubt at one of them: With the gas taken from the path's start, the film relaxes to a form 0.18 eV over its first, so energies over the bare film may be too high by as much, and the barrier off by as much."}}, "methods_agree_on": {"the sign of the lowest energy of reaction": true, "the sign of a typical energy of reaction": true, "the order of the bonds' tops": true, "the order of their energies of reaction": true}, "bonds": [{"cell": 1, "atoms_M_and_X": [9, 63], "chosen_for": "a low top", "outcome": "The path has one saddle. With the final settings and zero-point energies next to no barrier is left, so it has no rate. M and X stay bonded in the products.", "over_the_free_gas_and_the_bare_film_eV": {"before the top": {"r²SCAN+rVV10": -0.15, "r²SCAN": 0.16, "rev-vdW-DF2": -0.02, "PBE0-D3(BJ)": -0.22}, "top": {"r²SCAN+rVV10": -0.07, "r²SCAN": 0.25, "rev-vdW-DF2": 0.08, "PBE0-D3(BJ)": -0.14}, "products": {"r²SCAN+rVV10": -0.35, "r²SCAN": -0.03, "rev-vdW-DF2": -0.14, "PBE0-D3(BJ)": -0.47}}, "barrier_eV": {"r²SCAN+rVV10": 0.09, "r²SCAN": 0.09, "rev-vdW-DF2": 0.1, "PBE0-D3(BJ)": 0.08}, "r²SCAN+rVV10": {"zero-point_energies_to_add_eV": {"before the top": 0.1, "top": -0.04, "products": 0.06}, "top's_imaginary_wavenumber_with_the_rest_of_the_film_held_per_cm": 804, "bare_film": {"M's_neighbours_Å": "O 2.36, O 2.36, O 2.38, O 2.55, O 2.57, O 2.64", "X's_neighbours_Å": "La 2.50, La 2.50, La 2.55, La 2.83", "angles_at_X_from_M_degrees": [89, 94, 122], "distances_Å": {"M–X": 2.55}, "Bader_charges": {"M": 2.07, "X": -1.41}, "gap_at_Γ_eV": {"r²SCAN+rVV10": 3.77, "PBE0-D3(BJ)": 5.65}}, "before the top": {"distances_Å": {"M–X": 2.38, "M–Y": 3.18, "Y–H": 1.06, "X–H": 1.7}, "Bader_charges": {"M": 2.06, "X": -1.38, "Y": -1.42, "H": 0.46}, "Y's_neighbours_Å": "H 1.04, H 1.04, H 1.06, La 2.84, La 3.09, La 3.18", "other_bonds_changed": {"made": {"La–O": 2, "La–O(X)": 1, "La–N(Y)": 1}, "parted": {"La–O": 2}}, "gap_at_Γ_eV": {"r²SCAN+rVV10": 3.77, "PBE0-D3(BJ)": 5.61}}, "top": {"distances_Å": {"M–X": 2.46, "M–Y": 3.08, "Y–H": 1.24, "X–H": 1.3}, "Bader_charges": {"M": 2.07, "X": -1.37, "Y": -1.46, "H": 0.52}, "other_bonds_changed": {"made": {"La–O": 2, "La–N(Y)": 2, "La–O(X)": 1}, "parted": {"La–O": 2}}, "gap_at_Γ_eV": {"r²SCAN+rVV10": 3.8, "PBE0-D3(BJ)": 5.64}}, "products": {"distances_Å": {"M–X": 2.6, "M–Y": 2.96, "Y–H": 1.76, "X–H": 1.0}, "Bader_charges": {"M": 2.08, "X": -1.39, "Y": -1.48, "H": 0.6}, "Y's_neighbours_Å": "H 1.03, H 1.03, La 2.80, La 2.84, La 2.96", "other_bonds_changed": {"made": {"La–O": 1, "La–N(Y)": 2, "La–O(X)": 1}, "parted": {"La–O(X)": 1, "La–O": 1}}, "gap_at_Γ_eV": {"r²SCAN+rVV10": 3.8, "PBE0-D3(BJ)": 5.64}}, "atoms_about_M_at_the_top_Å": "La(M) 0.00 0.00 0.00; O -1.21 0.50 1.93; O 1.20 1.37 -1.53; O 0.70 -1.81 1.42; O(X) -1.65 -1.81 -0.19; H(H) -1.09 -1.85 -1.35; O 1.73 1.29 1.41; O -2.04 1.26 -1.06; H 0.52 -1.92 -2.33; N(Y) -0.50 -1.81 -2.44; H -0.60 -0.93 -2.98; La -1.31 -2.00 2.64; La 0.81 -3.71 -0.16; La -3.10 -0.38 -2.48; La -3.85 -2.86 -0.01; O -3.64 -2.94 -2.34; La -1.96 -3.98 -3.46", "rates": {"25 °C": {"free_energy_of_reaction_eV": 0.17}, "400 °C": {"free_energy_of_reaction_eV": 0.79}, "900 °C": {"free_energy_of_reaction_eV": 1.57}}}}, {"cell": 1, "atoms_M_and_X": [30, 59], "chosen_for": "being typical", "outcome": "The path has one saddle. The molecule rests on another atom than M, and the barrier includes its move from there, where it may split more easily. The products' lowest form is 1.12 eV under the path's own end. M and X stay bonded in the products.", "over_the_free_gas_and_the_bare_film_eV": {"before the top": {"r²SCAN+rVV10": -0.22, "r²SCAN": 0.1, "rev-vdW-DF2": -0.06, "PBE0-D3(BJ)": -0.27}, "top": {"r²SCAN+rVV10": 1.22, "r²SCAN": 1.54, "rev-vdW-DF2": 1.36, "PBE0-D3(BJ)": 1.17}, "products": {"r²SCAN+rVV10": 0.04, "r²SCAN": 0.37, "rev-vdW-DF2": 0.25, "PBE0-D3(BJ)": 0.05}}, "barrier_eV": {"r²SCAN+rVV10": 1.44, "r²SCAN": 1.44, "rev-vdW-DF2": 1.42, "PBE0-D3(BJ)": 1.44}, "r²SCAN+rVV10": {"zero-point_energies_to_add_eV": {"before the top": 0.1, "top": -0.01, "products": 0.04}, "top's_imaginary_wavenumber_with_the_rest_of_the_film_held_per_cm": 581, "bare_film": {"M's_neighbours_Å": "O 2.34, O 2.34, O 2.40, O 2.45, O 2.48, O 2.74, O 2.75", "X's_neighbours_Å": "La 2.34, La 2.40, La 2.52, La 2.52", "angles_at_X_from_M_degrees": [96, 102, 102], "distances_Å": {"M–X": 2.34}, "Bader_charges": {"M": 2.07, "X": -1.38}, "gap_at_Γ_eV": {"r²SCAN+rVV10": 3.77, "PBE0-D3(BJ)": 5.65}}, "before the top": {"distances_Å": {"M–X": 2.32, "M–Y": 3.54, "Y–H": 1.05, "X–H": 3.29}, "Bader_charges": {"M": 2.06, "X": -1.38, "Y": -1.42, "H": 0.45}, "Y's_neighbours_Å": "H 1.03, H 1.05, H 1.05, La 2.89, La 2.97, La 3.09", "other_bonds_changed": {"made": {"La–O": 1, "La–N(Y)": 2}}, "gap_at_Γ_eV": {"r²SCAN+rVV10": 3.84, "PBE0-D3(BJ)": 5.68}}, "top": {"distances_Å": {"M–X": 2.35, "M–Y": 2.96, "Y–H": 1.47, "X–H": 1.14}, "Bader_charges": {"M": 2.06, "X": -1.35, "Y": -1.32, "H": 0.51}, "other_bonds_changed": {"made": {"La–N(Y)": 2}, "parted": {"La(M)–O": 1}}, "gap_at_Γ_eV": {"r²SCAN+rVV10": 3.77, "PBE0-D3(BJ)": 5.62}}, "products": {"distances_Å": {"M–X": 2.48, "M–Y": 2.92, "Y–H": 3.68, "X–H": 1.02}, "Bader_charges": {"M": 2.08, "X": -1.42, "Y": -1.38, "H": 0.62}, "Y's_neighbours_Å": "H 1.02, H 1.03, La 2.72, La 2.74, La 2.79, La 2.92", "other_bonds_changed": {"made": {"La–N(Y)": 3}, "parted": {"La(M)–O": 1}}, "gap_at_Γ_eV": {"r²SCAN+rVV10": 3.77, "PBE0-D3(BJ)": 5.62}}, "atoms_about_M_at_the_top_Å": "La(M) 0.00 0.00 0.00; O 1.52 0.94 -1.40; O 0.73 1.75 1.37; H(H) -2.33 0.09 0.29; O(X) -2.17 -0.86 -0.33; O 0.99 -1.22 1.83; O 0.78 -2.18 -1.14; O -1.22 2.00 -1.16; N(Y) -2.41 1.29 1.12; H -2.93 1.91 0.49; La -0.85 3.56 0.77; La -1.07 -3.58 -0.23; H -3.04 1.17 1.92; O -2.08 -0.46 3.19; La -3.23 0.72 -2.05; La -3.53 -1.41 1.63; O -4.93 -1.39 -0.49", "rates": {"25 °C": {"log10_prefactor_per_s": 14.6, "log10_rate_once_there_per_s": -9.8, "log10_rate_at_1_bar_per_s": -15.6, "its_range_over_the_methods": [-20.9, -14.7], "free_energy_of_reaction_eV": 0.53}, "400 °C": {"log10_prefactor_per_s": 13.7, "log10_rate_once_there_per_s": 2.9, "log10_rate_at_1_bar_per_s": -4.4, "its_range_over_the_methods": [-6.8, -4.0], "free_energy_of_reaction_eV": 1.14}, "900 °C": {"log10_prefactor_per_s": 13.5, "log10_rate_once_there_per_s": 7.3, "log10_rate_at_1_bar_per_s": -0.4, "its_range_over_the_methods": [-1.7, -0.1], "free_energy_of_reaction_eV": 1.9}}}, "doubts": ["Some of these results are doubtful; see the notes after them."], "notes_on_the_results": {"doubts": ["The path's own end is only 0.06 eV under its top, so the way on to the products' lowest form may pass higher."]}}, {"cell": 2, "atoms_M_and_X": [8, 97], "chosen_for": "a low top and low products", "outcome": "With the bond already open, the molecule falls apart. It was let go from a structure that the potential had relaxed with the molecule held together, which is no minimum, and which r²SCAN+rVV10 at 400 eV puts about 0.4 eV under the free gas. In the settled film from which these energies count, M and X have parted with no gas.", "over_the_free_gas_and_the_bare_film_eV": {"products": {"r²SCAN+rVV10": -0.95, "r²SCAN": -0.63, "rev-vdW-DF2": -0.74, "PBE0-D3(BJ)": -1.09}}, "r²SCAN+rVV10": {"zero-point_energies_to_add_eV": {"products": 0.08}, "film_relaxed_lower_by_eV": 0.26, "bare_film": {"M's_neighbours_Å": "O 2.35, O 2.39, O 2.44, O 2.45, O 2.55, O 2.56", "X's_neighbours_Å": "La 2.38, La 2.56, La 2.59, La 2.82", "angles_at_X_from_M_degrees": [75, 89, 133, 148], "distances_Å": {"M–X": 3.6}, "Bader_charges": {"M": 2.09, "X": -1.4}, "gap_at_Γ_eV": {"r²SCAN+rVV10": 3.6, "PBE0-D3(BJ)": 5.39}}, "products": {"distances_Å": {"M–X": 3.4, "M–Y": 2.6, "Y–H": 1.81, "X–H": 0.99}, "Bader_charges": {"M": 2.1, "X": -1.38, "Y": -1.37, "H": 0.59}, "Y's_neighbours_Å": "H 1.03, H 1.03, La 2.60, La 2.87, La 3.14", "other_bonds_changed": {"made": {"La–O(X)": 3, "La–O": 12, "La(M)–O": 1, "La–N(Y)": 1}, "parted": {"La–O": 13, "La–O(X)": 2}}, "gap_at_Γ_eV": {"r²SCAN+rVV10": 3.74, "PBE0-D3(BJ)": 5.58}}, "atoms_about_M_in_the_products_Å": "La(M) 0.00 0.00 0.00; O 1.93 -1.38 0.22; O -1.68 1.58 -0.62; O 1.32 1.83 -0.94; O 1.23 1.08 1.89; N(Y) -1.59 -1.79 -1.01; O 0.35 -0.29 -2.60; O -0.62 -1.47 2.16; H(H) -2.68 -0.82 0.07; H -1.79 -1.69 -2.01; O(X) -3.27 -0.47 0.79; H -2.20 -2.58 -0.72; La 0.65 -2.65 -2.58; La -3.09 2.22 1.08; La -3.25 0.57 -2.24; La -2.79 -2.57 2.27; O -1.15 -4.09 -2.77; O -4.98 -0.98 -1.65; La -5.71 -0.05 0.44; O -5.35 -1.98 2.03", "rates": {"25 °C": {"free_energy_of_reaction_eV": -0.42}, "400 °C": {"free_energy_of_reaction_eV": 0.21}, "900 °C": {"free_energy_of_reaction_eV": 0.99}}}}, {"cell": 2, "atoms_M_and_X": [12, 96], "chosen_for": "being typical", "outcome": "The path has one saddle. The barrier counts from another minimum of the molecule's, which lies 0.89 eV under the path's start. The molecule rests on another atom than M, and the barrier includes its move from there, where it may split more easily. The products' lowest form is 0.18 eV under the path's own end. M and X stay bonded in the products.", "over_the_free_gas_and_the_bare_film_eV": {"before the top": {"r²SCAN+rVV10": -0.45, "r²SCAN": -0.15, "rev-vdW-DF2": -0.3, "PBE0-D3(BJ)": -0.69}, "top": {"r²SCAN+rVV10": 0.71, "r²SCAN": 1.0, "rev-vdW-DF2": 0.87, "PBE0-D3(BJ)": 0.53}, "products": {"r²SCAN+rVV10": 0.23, "r²SCAN": 0.56, "rev-vdW-DF2": 0.45, "PBE0-D3(BJ)": 0.14}}, "barrier_eV": {"r²SCAN+rVV10": 1.15, "r²SCAN": 1.15, "rev-vdW-DF2": 1.16, "PBE0-D3(BJ)": 1.22}, "r²SCAN+rVV10": {"zero-point_energies_to_add_eV": {"before the top": 0.09, "top": -0.05, "products": 0.05}, "top's_imaginary_wavenumber_with_the_rest_of_the_film_held_per_cm": 955, "bare_film": {"M's_neighbours_Å": "O 2.39, O 2.42, O 2.43, O 2.46, O 2.50, O 2.82, O 3.11", "X's_neighbours_Å": "La 2.40, La 2.46, La 2.46, La 2.56", "angles_at_X_from_M_degrees": [104, 106, 135], "distances_Å": {"M–X": 2.46}, "Bader_charges": {"M": 2.08, "X": -1.4}, "gap_at_Γ_eV": {"r²SCAN+rVV10": 3.71, "PBE0-D3(BJ)": 5.51}}, "before the top": {"distances_Å": {"M–X": 2.44, "M–Y": 4.49, "Y–H": 1.03, "X–H": 4.84}, "Bader_charges": {"M": 2.11, "X": -1.39, "Y": -1.42, "H": 0.46}, "Y's_neighbours_Å": "H 1.03, H 1.03, H 1.08, La 2.83, La 2.83, La 2.94", "other_bonds_changed": {"made": {"La–O": 12, "La–N(Y)": 3}, "parted": {"La–O": 17}}, "gap_at_Γ_eV": {"r²SCAN+rVV10": 3.69, "PBE0-D3(BJ)": 5.54}}, "top": {"distances_Å": {"M–X": 2.5, "M–Y": 2.95, "Y–H": 1.3, "X–H": 1.26}, "Bader_charges": {"M": 2.1, "X": -1.36, "Y": -1.42, "H": 0.51}, "other_bonds_changed": {"made": {"La–O": 6, "La–N(Y)": 1}, "parted": {"La–O": 7, "La(M)–O": 1, "La–O(X)": 1}}, "gap_at_Γ_eV": {"r²SCAN+rVV10": 3.9, "PBE0-D3(BJ)": 5.73}}, "products": {"distances_Å": {"M–X": 2.65, "M–Y": 2.79, "Y–H": 3.81, "X–H": 0.99}, "Bader_charges": {"M": 2.09, "X": -1.36, "Y": -1.46, "H": 0.58}, "Y's_neighbours_Å": "H 1.02, H 1.03, La 2.61, La 2.66, La 2.79, La 2.96", "other_bonds_changed": {"made": {"La–O": 5, "La–N(Y)": 3}, "parted": {"La(M)–O": 1, "La–O": 4, "La–O(X)": 1}}, "gap_at_Γ_eV": {"r²SCAN+rVV10": 3.92, "PBE0-D3(BJ)": 5.75}}, "atoms_about_M_at_the_top_Å": "La(M) 0.00 0.00 0.00; O -1.00 1.53 1.45; O 1.42 1.13 -1.54; O -0.70 -1.26 -1.98; O -2.02 -1.34 0.62; O(X) 0.75 -1.25 2.03; H(H) 1.75 -0.57 1.69; H 2.70 -0.51 0.21; O -1.77 1.46 -1.60; N(Y) 2.75 0.02 1.09; O 2.22 -2.29 -0.72; H 3.50 -0.55 1.53; La 2.13 -3.22 1.64; La 0.10 -1.37 4.39; La 3.53 1.54 3.09", "rates": {"25 °C": {"log10_prefactor_per_s": 15.1, "log10_rate_once_there_per_s": -4.3, "log10_rate_at_1_bar_per_s": -6.1, "its_range_over_the_methods": [-11.1, -5.4], "free_energy_of_reaction_eV": 0.73}, "400 °C": {"log10_prefactor_per_s": 14.2, "log10_rate_once_there_per_s": 5.6, "log10_rate_at_1_bar_per_s": 0.0, "its_range_over_the_methods": [-2.3, 1.3], "free_energy_of_reaction_eV": 1.33}, "900 °C": {"log10_prefactor_per_s": 14.0, "log10_rate_once_there_per_s": 9.0, "log10_rate_at_1_bar_per_s": 2.3, "its_range_over_the_methods": [1.0, 3.0], "free_energy_of_reaction_eV": 2.06}}}, "doubts": ["Some of these results are doubtful; see the notes after them."], "notes_on_the_results": {"doubts": ["With the gas taken from the path's start, the film relaxes to a form 0.18 eV over its first, so energies over the bare film may be too high by as much, and the barrier off by as much."]}}, {"cell": 3, "atoms_M_and_X": [16, 59], "chosen_for": "being typical", "outcome": "The path has one saddle. The barrier counts from another minimum of the molecule's, which lies 0.54 eV under the path's start. The molecule rests on another atom than M, and the barrier includes its move from there, where it may split more easily. The products' lowest form is 0.54 eV under the path's own end. M and X stay bonded in the products.", "over_the_free_gas_and_the_bare_film_eV": {"before the top": {"r²SCAN+rVV10": 0.23, "r²SCAN": 0.54, "rev-vdW-DF2": 0.38, "PBE0-D3(BJ)": 0.15}, "top": {"r²SCAN+rVV10": 0.99, "r²SCAN": 1.32, "rev-vdW-DF2": 1.15, "PBE0-D3(BJ)": 1.11}, "products": {"r²SCAN+rVV10": 0.33, "r²SCAN": 0.67, "rev-vdW-DF2": 0.53, "PBE0-D3(BJ)": 0.4}}, "barrier_eV": {"r²SCAN+rVV10": 0.76, "r²SCAN": 0.78, "rev-vdW-DF2": 0.76, "PBE0-D3(BJ)": 0.96}, "r²SCAN+rVV10": {"zero-point_energies_to_add_eV": {"before the top": 0.11, "top": -0.02, "products": 0.06}, "top's_imaginary_wavenumber_with_the_rest_of_the_film_held_per_cm": 733, "bare_film": {"M's_neighbours_Å": "O 2.30, O 2.33, O 2.34, O 2.36, O 2.52, O 2.73", "X's_neighbours_Å": "La 2.36, La 2.36, La 2.40, La 2.49", "angles_at_X_from_M_degrees": [100, 120, 133], "distances_Å": {"M–X": 2.36}, "Bader_charges": {"M": 2.06, "X": -1.38}, "gap_at_Γ_eV": {"r²SCAN+rVV10": 3.56, "PBE0-D3(BJ)": 5.41}}, "before the top": {"distances_Å": {"M–X": 2.38, "M–Y": 4.07, "Y–H": 1.02, "X–H": 2.5}, "Bader_charges": {"M": 2.06, "X": -1.38, "Y": -1.4, "H": 0.43}, "Y's_neighbours_Å": "H 1.02, H 1.02, H 1.04, La 2.59, La 3.11", "other_bonds_changed": {"made": {"La–O": 1, "La–N(Y)": 1}, "parted": {"La–O": 1}}, "gap_at_Γ_eV": {"r²SCAN+rVV10": 3.62, "PBE0-D3(BJ)": 5.47}}, "top": {"distances_Å": {"M–X": 2.58, "M–Y": 2.9, "Y–H": 1.31, "X–H": 1.21}, "Bader_charges": {"M": 2.06, "X": -1.38, "Y": -1.45, "H": 0.53}, "other_bonds_changed": {"made": {"La–O": 2, "La–N(Y)": 2}, "parted": {"La–O": 1}}, "gap_at_Γ_eV": {"r²SCAN+rVV10": 3.63, "PBE0-D3(BJ)": 5.48}}, "products": {"distances_Å": {"M–X": 2.7, "M–Y": 2.67, "Y–H": 3.01, "X–H": 1.0}, "Bader_charges": {"M": 2.04, "X": -1.4, "Y": -1.5, "H": 0.62}, "Y's_neighbours_Å": "H 1.03, H 1.03, La 2.53, La 2.64, La 2.67, La 3.01", "other_bonds_changed": {"made": {"La–O": 2, "La–N(Y)": 3}, "parted": {"La–O": 1}}, "gap_at_Γ_eV": {"r²SCAN+rVV10": 3.62, "PBE0-D3(BJ)": 5.46}}, "atoms_about_M_at_the_top_Å": "La(M) 0.00 0.00 0.00; O 1.09 -1.68 1.13; O 0.24 2.28 -0.40; O -1.79 -0.83 1.35; H(H) -0.91 -0.24 -2.34; O 2.51 0.15 -0.44; O 0.32 1.05 2.31; O(X) 0.27 -0.16 -2.56; N(Y) -2.09 -0.59 -1.92; H -1.99 -1.61 -2.08; La -2.83 -2.38 -0.04; H -2.83 -0.39 -2.62; La 2.76 -0.62 -2.66; La -3.16 1.83 -1.59; O -1.44 -3.43 -1.83; La -0.18 -2.40 -3.59; La -0.13 1.14 -4.62; O 1.95 -0.04 -4.91; O -1.58 -0.75 -4.99", "rates": {"25 °C": {"log10_prefactor_per_s": 15.0, "log10_rate_once_there_per_s": 2.2, "log10_rate_at_1_bar_per_s": -11.4, "its_range_over_the_methods": [-17.1, -11.4], "free_energy_of_reaction_eV": 0.85}, "400 °C": {"log10_prefactor_per_s": 13.9, "log10_rate_once_there_per_s": 8.3, "log10_rate_at_1_bar_per_s": -2.5, "its_range_over_the_methods": [-5.0, -2.5], "free_energy_of_reaction_eV": 1.47}, "900 °C": {"log10_prefactor_per_s": 13.6, "log10_rate_once_there_per_s": 10.4, "log10_rate_at_1_bar_per_s": 0.7, "its_range_over_the_methods": [-0.7, 0.7], "free_energy_of_reaction_eV": 2.25}}}, "doubts": ["Some of these results are doubtful; see the notes after them."], "notes_on_the_results": {"doubts": ["The path's own end is only 0.10 eV under its top, so the way on to the products' lowest form may pass higher."]}}], "run_times": ["r²SCAN+rVV10 relaxation of the film alone, in VASP, 3 runs (105 atoms): 700 to 2,039 s each on 16 vCPUs (AMD EPYC).", "a search for the reaction's paths with the learned potential PET-MAD and D3(BJ), 3 runs (109 atoms): 3,958 to 6,147 s each on 8 vCPUs (AMD EPYC).", "r²SCAN+rVV10 search for the saddle and its two sides, in VASP, with the learned potential PET-MAD choosing the steps, 5 runs (109 atoms): 3,733 to 16,703 s each on 16 vCPUs (AMD EPYC, Intel Xeon).", "r²SCAN+rVV10 relaxation of the products, in VASP, with the learned potential PET-MAD choosing the steps, 5 runs (109 atoms): 666 to 2,067 s each on 16 vCPUs (AMD EPYC).", "r²SCAN+rVV10 relaxation of the film once the gas is taken out, in VASP, with the learned potential PET-MAD choosing the steps, 5 runs (105 atoms): 2,324 to 16,334 s each on 16 vCPUs (AMD EPYC, Intel Xeon).", "single points in r²SCAN+rVV10, then rev-vdW-DF2, then r²SCAN, then PBE0-D3(BJ), in VASP, 18 runs (4 to 109 atoms): 165 to 13,747 s each on 16 vCPUs (AMD EPYC, Intel Xeon).", "r²SCAN+rVV10 vibrations of the reacting atoms, by finite differences, in VASP, 18 runs (105 to 109 atoms): 2,058 to 8,044 s each on 16 vCPUs (AMD EPYC, Intel Xeon).", "r²SCAN+rVV10 single points with no spin, opposed spins and as a triplet, in VASP, 9 runs (109 atoms): 1,852 to 4,933 s each on 16 vCPUs (AMD EPYC, Intel Xeon).", "r²SCAN+rVV10 relaxation and vibrations of the free gas, in VASP (4 atoms): 650 s on 16 vCPUs (Intel Xeon)."]}